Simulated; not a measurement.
{"formula": "Mg3Hf2TiN6", "space_group": "C2/m", "property": "Seebeck coefficient against doping and temperature", "of": {"carriers": "electrons"}, "method": {"name": "Boltzmann equation at a constant relaxation time, on HSE06's bands with spin–orbit coupling, as our own script fitted them to its levels and r²SCAN's", "program": "The DFT code and BoltzTraP2 26.3.1", "known_error": "In our only tests with gaps over 1 eV in r²SCAN, on three oxides and TiCoSb, whose gaps reach 2.2 eV, it fell short of all 14 measured coefficients, typically by a third."}, "notes": ["BoltzTraP2 interpolated the bands from 543 k-points that symmetry leaves distinct, and misses further points near the edges by about 2 meV.", "Each mass is that of one parabolic band with as many electrons and the same conductivity or Seebeck coefficient.", "The values without an axis are for grains of all orientations side by side. In so low a symmetry the axes are the conductivity's principal ones, which are found anew at each doping and temperature.", "While one sign of carrier conducts, the coefficient depends on how the relaxation time changes with energy, and not on its length. The second set of values has scattering in proportion to the density of states, which in doped crystals missed measurements by more, nearly always falling short, and sometimes had the wrong sign.", "The highest power factor is sought among the dopings of 10¹⁷ to 10²¹ per cm³ that give the coefficient the carriers' own sign, and leave the Fermi level within 0.5 eV of the gap.", "Doping only moves the Fermi level in the static crystal's bands, which is crude at 10²¹ per cm³. Phonon drag and polarons are left out, and whether the crystal can be so doped or so heated isn't calculated."], "caution": "Some of these results are doubtful; see the notes after them.", "values": {"net_doping_per_cm3": [1e+18, 1e+19, 1e+20, 1e+21], "seebeck_coefficient_microvolt_per_K": {"300 K": [-488, -297, -136, -38], "600 K": [-600, -403, -216, -71], "900 K": [-658, -460, -266, -99]}, "seebeck_coefficient_with_scattering_by_density_of_states_microvolt_per_K": {"300 K": [-387, -202, -81, -23], "600 K": [-514, -320, -150, -42], "900 K": [-584, -387, -202, -60]}, "seebeck_coefficient_by_axis_microvolt_per_K": {"best conducting": {"300 K": [-475, -285, -130, -38], "600 K": [-593, -397, -213, -73], "900 K": [-656, -458, -266, -104]}, "second": {"300 K": [-477, -286, -131, -37], "600 K": [-593, -396, -212, -70], "900 K": [-653, -455, -263, -97]}, "third": {"300 K": [-546, -348, -153, -39], "600 K": [-622, -424, -228, -70], "900 K": [-667, -468, -272, -94]}}, "conductivity_over_relaxation_time_1e18_per_ohm_m_s": {"300 K": [0.064, 0.63, 6.2, 52], "600 K": [0.06, 0.6, 5.9, 51], "900 K": [0.056, 0.56, 5.5, 49]}, "conductivity_over_relaxation_time_by_axis_1e18_per_ohm_m_s": {"best conducting": {"300 K": [0.086, 0.85, 7.6, 63], "600 K": [0.075, 0.75, 7.2, 61], "900 K": [0.069, 0.69, 6.7, 59]}, "second": {"300 K": [0.072, 0.71, 6.5, 52], "600 K": [0.063, 0.63, 6.0, 51], "900 K": [0.058, 0.58, 5.6, 48]}, "third": {"300 K": [0.033, 0.35, 4.4, 42], "600 K": [0.042, 0.43, 4.4, 41], "900 K": [0.043, 0.43, 4.3, 38]}}, "undoped_seebeck_coefficient_microvolt_per_K": {"900 K": -330}, "undoped_seebeck_coefficient_with_scattering_by_density_of_states_microvolt_per_K": {"900 K": -448}, "undoped_seebeck_coefficient_by_axis_microvolt_per_K": {"best conducting": {"900 K": -395}, "second": {"900 K": -265}, "third": {"900 K": -321}}, "undoped_conductivity_over_relaxation_time_1e18_per_ohm_m_s": {"900 K": 0.0002}, "undoped_conductivity_over_relaxation_time_by_axis_1e18_per_ohm_m_s": {"best conducting": {"900 K": 0.00023}, "second": {"900 K": 0.00021}, "third": {"900 K": 0.00016}}, "undoped_carriers_of_each_sign_per_cm3": {"900 K": 2300000000000000.0}, "fermi_level_above_the_conduction_band_bottom_eV": {"300 K": [-0.07, -0.01, 0.08, 0.3], "600 K": [-0.21, -0.09, 0.04, 0.29], "900 K": [-0.38, -0.2, -0.01, 0.28]}, "conductivity_mass_in_electron_masses": {"300 K": [0.44, 0.44, 0.46, 0.54], "600 K": [0.47, 0.47, 0.48, 0.55], "900 K": [0.5, 0.5, 0.51, 0.58]}, "seebeck_mass_in_electron_masses": {"300 K": [0.96, 0.99, 1.1, 1.3], "600 K": [1.1, 1.1, 1.2, 1.2], "900 K": [1.2, 1.2, 1.2, 1.2]}, "highest_power_factor_over_relaxation_time_1e10_W_per_m_K2_s": {"300 K": 12, "600 K": 33, "900 K": 55}, "doping_at_that_power_factor_per_cm3": {"300 K": 1e+20, "600 K": 3e+20, "900 K": 5e+20}, "seebeck_coefficient_at_that_power_factor_microvolt_per_K": {"300 K": -116, "600 K": -133, "900 K": -150}, "gap_of_these_bands_eV": 1.73}, "structure": {"cell": {"a": 13.595, "b": 3.129, "c": 6.229, "beta": 102.96}, "sites": [["Mg", "2a", 0, 0, 0], ["Mg", "4i", 0.3371, 0, 0.6676], ["Hf", "4i", 0.3352, 0, 0.172], ["Ti", "2c", 0, 0, 0.5], ["N", "4i", 0.1592, 0, 0.5844], ["N", "4i", 0.1681, 0, 0.0772], ["N", "4i", 0.498, 0, 0.2674]], "relaxed_in": "r²SCAN", "starting_structure": "a calculated one from the Alexandria database"}, "ground_state": {"method": "r²SCAN", "program": "dft", "energy_above_hull_meV_per_atom": 25, "magnetic_order": "none"}, "notes_on_the_results": {"notes": ["The bands are r²SCAN's, corrected by a fit to HSE06's own levels at 43 k-points. Near the edges the fit misses a point that is left out of it by about 2 meV, on average.", "The bands have a gap of 1.73 eV, against a gap of 1.07 eV in r²SCAN with spin–orbit coupling.", "Within 0.3 eV of their bottom, the conduction bands have minima at the zone-boundary point k = (1, 0, 0) (one valley) and at the zone-boundary point k = (0.5, 0.5, 0) (2 valleys, 0.04 eV higher). Here k is in the reciprocal axes of the conventional cell. Valleys with a barrier of under 15 meV between them count as one.", "The undoped values hang on the gap, and the coefficient above all on the assumption that electrons and holes have the same relaxation time. At 900 K they hold only for a perfect crystal, since a real one's defects can outnumber so few carriers. At 900 K the coefficient can be tens of μV/K off, since the sums count no state over 18 kT from the Fermi level. At 300 and 600 K the gap is too wide for the sums to give them.", "The remaining notes are on the crystal's structure and ground state.", "At its size, the gap in r²SCAN is typically 20 to 40% too narrow, by our tests, and can be under half the real one."]}, "run_times": {"this_property": ["r²SCAN+SOC single point with band energies, 9 runs (12 atoms, 80 k-points): from 8 s (bands at 4 k-points) to 28 s (bands at 106 k-points) on 16 vCPUs, summing to 2.6 min.", "Gaussian-process model of a hybrid's correction to the bands, 3 runs: 1 s each on 4 vCPUs (AMD EPYC), summing to 3 s.", "HSE06+SOC single point with band energies, 2 runs (12 atoms, 36 k-points, light settings): 49 s (bands at 12 k-points) and 78 s (bands at 18 k-points) on 16 vCPUs.", "BoltzTraP2, band interpolation and Boltzmann transport (12 atoms, 7 bands, 543 irreducible k-points): 9 s on 4 vCPUs (AMD EPYC).", "BoltzTraP2, band interpolation and search for valleys (12 atoms, 7 bands, 543 irreducible k-points): 9 s on 4 vCPUs (AMD EPYC).", "Together these used 77 vCPU-minutes."]}}